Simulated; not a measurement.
{"formula": "BaAgPdF6", "space_group": "P1", "property": "refractive index and optical absorption", "method": {"name": "r²SCAN by independent particles, moved to HSE06's gap, without excitons, local fields, phonons or spin–orbit coupling", "program": "dft", "known_error": "We have no test on magnets, and in our tests on 54 other crystals with direct gaps over 1.2 eV, it missed the refractive index measured below the gap by 3% on average."}, "notes": ["The onsets share the error of HSE06's gap. In our one test on a magnet of a 4d or 5d metal HSE06's gap was about 2 eV wider than the measured one, and in 44 magnetic insulators of 3d metals it missed by 0.7 eV on average.", "The remaining notes are on the crystal's structure and ground state.", "r²SCAN can choose the wrong magnetic order, or give one to a crystal that really has none."], "caution": "Some of these results are doubtful; see the notes after them.", "values": {"refractive_index_at_long_wavelengths": 1.8, "electronic_permittivity": 3.24, "refractive_index_at_589_nm": 1.86, "refractive_index_at_589_nm_by_polarisation": {"at 26° from a": 1.82, "at 33° from b": 1.88, "at 20° from c": 1.9}, "birefringence_at_long_wavelengths": 0.071, "birefringence_at_589_nm": 0.076, "abbe_number": 13, "onset_of_direct_absorption_at_1_per_μm_eV": 2.81, "onset_above_band_gap_eV": 0.07, "onset_of_direct_absorption_at_10_per_μm_eV": 3.28, "direct_absorption_at_589_nm_per_μm": 0, "efficiency_of_an_ideal_solar_cell_0.5_μm_thick_by_direct_absorption_percent": 4.7}, "structure": {"cell": {"a": 4.39, "b": 5.641, "c": 5.853, "alpha": 62.23, "beta": 89.82, "gamma": 90.1}, "sites": [["Ag", "1a", 0, 0, 0], ["Ba", "1a", 0.4363, 0.3428, 0.3136], ["Pd", "1a", 0.7182, 0.6737, 0.6563], ["F", "1a", 0.4748, 0.8888, 0.2895], ["F", "1a", 0.4758, 0.7973, 0.8618], ["F", "1a", 0.4789, 0.3432, 0.7719], ["F", "1a", 0.9472, 0.0093, 0.5568], ["F", "1a", 0.9498, 0.5609, 0.4343], ["F", "1a", 0.9467, 0.4179, 0.0245]], "relaxed_in": "r²SCAN", "starting_structure": "a calculated one from the Alexandria database"}, "ground_state": {"method": "r²SCAN", "program": "dft", "energy_above_hull_meV_per_atom": 20, "magnetic_order": "antiferromagnetic"}, "notes_on_the_results": {"notes": ["Every transition is moved up by 1.65 eV, which makes the least direct gap 2.81 eV, as in HSE06. The band gap in HSE06 is 2.73 eV, and without phonons nothing is absorbed between the two.", "The transition across r²SCAN's least direct gap is forbidden or nearly so: its Kane energy 2|p|²/m is under 0.01 eV. No transition at that point up to 3.0 eV higher has a mean Kane energy of 1 eV.", "Some polarisation reaches 1 per μm at 2.81 eV, and at 3.25 eV all of them do, a spread of 0.44 eV. The first polarisation lies at 20° from b and the last nearly perpendicular to the bc plane, 78° apart. In between, the strongest absorption falls back to 0.11 per μm, at 3.18 eV.", "Up to 10 eV, the mean ε₂, smoothed by 0.1 eV, has peaks of 2.4 at 3.9 eV, 2.4 at 6.1 eV and 3.8 at 7.6 eV.", "Sunlight (AM1.5G) offers 3.7 mA/cm² above the band gap of 2.73 eV, of which a film 500 nm thick on a mirror, with no reflection at its front, absorbs 2.1 by direct transitions. With only the radiative loss of a perfect absorber with that gap, a film's efficiency would be 4.7%. That is as uncertain as the absorption near the edge.", "The shift exceeds the gap that it corrects, so the strength of the absorption near the edge is uncertain. Where that absorption is strong, the index is uncertain too, even at long wavelengths. In a magnet one shift for all transitions is crude, and those within an ion's own shell, which colour many such crystals, are missing.", "The remaining notes are on the crystal's structure and ground state.", "Without a U, the gap in r²SCAN of a compound with moments on an open d shell can be several times too narrow."]}, "run_times": {"this_property": ["HSE06 single point with band energies (18 atoms, 24 k-points, bands at 4 k-points, spin-polarised): 47 s on 16 vCPUs (AMD EPYC).", "r²SCAN single point with independent-particle optics (18 atoms, 189 k-points, 164 bands, k·p interpolation between the k-points, spin-polarised): 3.0 min on 16 vCPUs (AMD EPYC).", "r²SCAN single point with independent-particle optics (18 atoms, 189 k-points, 1 k-point for the optics, 44 empty bands, spin-polarised): 2.1 min on 16 vCPUs (AMD EPYC).", "Together these used 94 vCPU-minutes."]}}